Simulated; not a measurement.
{"molecule": "AsCl2(SMe)", "what": "The cross section and rate for the ionisation of dichloro(methanethiolato)arsine by electrons, with its polarisability, in the gas", "formula": "CH3AsCl2S", "ligands": {"SMe": "methanethiolato"}, "about": "Each species is calculated as one molecule in vacuum, in its lowest form found. Molecules are chosen to fill series, and some have never been made.", "series": ["The ions of MCl2(SMe), in the gas", "The ions of As(SMe)X2, in the gas", "The ions of AsCl2X, in the gas", "The ions of AsCl₃₋ₙ(SMe)ₙ, in the gas"], "method": {"structure": "The lowest form found of the neutral, a singlet, from starts that the learned potential OrbMol-v2 proposed. It was relaxed in ωB97X-D3(BJ), in PySCF.", "cross_section": "The binary-encounter-Bethe (BEB) model of Kim and Rudd (Phys. Rev. A 50, 3954), a formula with no fitted constant, on the binding and kinetic energies of Hartree–Fock orbitals from PySCF 2.15.1. Those are in def2-TZVP. The level with the largest share (95%) of the orbital that ωB97X-D3(BJ)'s ion lacks is moved to ωB97M-V's vertical ionisation energy, as is any that lies above that, and the others keep Hartree–Fock's energies, which are often too deep. The rates depend strongly on those levels, so they're rougher than the peak. It's the total over all the ions that a collision gives, but leaves out excitation followed by autoionisation. Orbitals of like energies are listed together. Atoms beyond Ne have that basis uncontracted, and SBKJC core potentials, after Huo and Kim (Chem. Phys. Lett. 319, 576). Ionisation from those cores is left out.", "on_G₀W₀'s_levels": "The same sum, on ωB97X-D3(BJ)'s orbitals in that basis, with their binding energies from PySCF's G₀W₀ (density-fitted, by analytic continuation), and with no level moved. Each estimates a band of the photoelectron spectrum, without spin–orbit coupling, though beyond about 20 eV a real band often breaks up into satellites. Levels that DFT puts deeper than 40 eV only keep DFT's energies, and are marked so. A level's make-up is Löwdin's, in the free atoms' orbitals.", "dipole_and_polarisability": "ωB97M-V without its VV10 term, in PySCF, with all electrons in x2c-TZVPPall and diffuse functions. The polarisability is the electronic part alone, from the dipole in small static fields."}, "checks_against_measurements": ["On 13 measured peak cross sections of main-group molecules (etchants, CO2 and halides of Si, Ga, Ge and Sn), BEB on Hartree–Fock's levels is off by a mean of 1.54 Å² (20.6%), and it misses the limits that were set beforehand (20% in values, 50% in their differences, and 85% of those with the right sign). Its mean signed error is -9.8%, and its largest is 3.71 Å². Its differences between related molecules are 38% off, and 10 of the 11 that are clearly not zero have the right sign. On those 13, BEB on G₀W₀'s levels is off by 22.7%, and misses the limits too. On 7 more (alcohols, oxides of nitrogen and C2H2), which are too few to judge, the two are off by 12.5% and 20.6%, or 16.1% and 19.5% with a rough value for SiMe4.", "The rates, and the cross sections away from the peak, aren't checked.", "On 240 measured photoelectron bands up to 20 eV, of 50 small closed-shell molecules with no metal (matched in order), G₀W₀ is off by a mean of 0.24 eV (1.6%) and at most 1.0 eV, which passes the limit of 3% that was set beforehand. On 58 measured first bands of closed shells, many with heavy atoms, G₀W₀ is off by a mean of 0.15 eV (1.3%) and at most 0.5 eV, which passes the limit of 3% that was set beforehand. Radicals' aren't checked.", "On 16 measured polarisabilities (of hydrides, halides, three metallocenes and OsO4), ωB97M-V is off by a mean of 0.31 Å³ (3.6%), which passes the limit of 6% that was set beforehand, as do its trends. It had no case like this one, so this counts as unchecked."], "vertical_ionisation_energy_eV": {"ωB97M-V": 9.56, "PBE0-D3(BJ)": 9.44, "r²SCAN-D4": 9.37, "B2GP-PLYP-D3(BJ)": 9.53, "CCSD(T)": 9.64}, "Hartree–Fock_orbitals_[binding_eV,kinetic_eV,electrons]": [[10.4, 20.9, 2, "moved to the ionisation energy"], [10.6, 20.7, 2], [12.2, 24.0, 4], [12.8, 23.9, 2], [13.6, 22.3, 2], [13.8, 21.7, 2], [15.1, 21.4, 4], [16.7, 24.1, 4], [20.7, 17.2, 2], [24.5, 22.6, 2], [28.7, 22.0, 2], [29.5, 14.8, 2], [30.9, 12.1, 2], [306.7, 435.9, 2]], "BEB_cross_section_Å²": {"10 eV": 0.0803, "12 eV": 0.672, "15 eV": 2.51, "20 eV": 6.36, "30 eV": 11.5, "50 eV": 15.4, "70 eV": 15.9, "100 eV": 15.2, "200 eV": 11.6, "500 eV": 6.57, "1000 eV": 3.92}, "its_peak": {"eV": 68, "Å²": 15.9}, "BEB_rate_coefficient_for_Maxwellian_electrons_m³_per_s": {"kT = 2 eV": {"value": 4.1e-16, "with_the_methods'_highest_and_lowest_ionisation_energies": [4e-16, 4.4e-16]}, "kT = 3 eV": {"value": 3.4e-15, "with_the_methods'_highest_and_lowest_ionisation_energies": [3.4e-15, 3.6e-15]}, "kT = 5 eV": {"value": 2.3e-14, "with_the_methods'_highest_and_lowest_ionisation_energies": [2.2e-14, 2.3e-14]}, "kT = 10 eV": {"value": 1.2e-13, "with_the_methods'_highest_and_lowest_ionisation_energies": [1.2e-13, 1.2e-13]}}, "on_G₀W₀'s_levels": {"G₀W₀_levels_[binding_eV,kinetic_eV,electrons,make-up]": [[9.8, 21.4, 2, "82% S 3p"], [10.2, 21.6, 2, "37% Cl 3p, 29% As 4p"], [11.5, 24.3, 4, "75% Cl 3p"], [11.9, 24.1, 2, "95% Cl 3p"], [12.8, 22.1, 4, "58% Cl 3p"], [14.2, 21.7, 4, "46% Cl 3p"], [15.5, 23.8, 4, "50% C 2p, 27% H 1s"], [18.7, 18.4, 2, "30% As 4s"], [21.5, 23.4, 2, "21% C 2s"], [24.7, 21.4, 2, "33% S 3s, 26% C 2s"], [25.0, 14.9, 2, "90% Cl 3s"], [26.2, 11.8, 2, "59% Cl 3s, 21% As 4s"], [280.6, 435.5, 2, "99% C 1s", "DFT's"]], "BEB_cross_section_Å²": {"10 eV": 0.0373, "12 eV": 0.785, "15 eV": 3.18, "20 eV": 7.53, "30 eV": 13.2, "50 eV": 17.3, "70 eV": 17.7, "100 eV": 16.7, "200 eV": 12.7, "500 eV": 7.14, "1000 eV": 4.25}, "its_peak": {"eV": 65, "Å²": 17.8}, "BEB_rate_coefficient_for_Maxwellian_electrons_m³_per_s": {"kT = 2 eV": 4.9e-16, "kT = 3 eV": 4.1e-15, "kT = 5 eV": 2.7e-14, "kT = 10 eV": 1.3e-13}, "agreement": "Its first level, at 9.78 eV, is 2% above ωB97M-V's vertical ionisation energy. Its peak is 12% above that on Hartree–Fock's levels, and its rate at kT = 3 eV is 20% above theirs."}, "in_ωB97M-V": {"dipole_moment_D": 1.24, "mean_polarisability_Å³": 14.0}, "atoms_in_ωB97X-D3(BJ)_Å": "As 0.000 0.000 0.000; Cl -0.037 -0.808 2.020; Cl -0.089 2.101 0.560; C 2.951 0.540 0.966; S 2.132 -0.200 -0.465; H 2.698 -0.008 1.872; H 2.670 1.587 1.061; H 4.021 0.463 0.776", "run_times": ["ωB97X-D3(BJ) relaxations of a neutral species, with its vibrations, and its single points in four functionals and with spin–orbit coupling, and its ions at that structure, its Hartree–Fock orbitals and its dipole in small fields, in PySCF (8 atoms): 761 s on 4 vCPUs (Intel Xeon).", "ωB97X-D3(BJ) single points of a neutral and its cation, with the neutral's Hartree–Fock orbitals and G0W0 levels, in PySCF (8 atoms): 106 s on 4 vCPUs (AMD EPYC)."]}